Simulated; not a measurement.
{"series": "the Mo 3d line of Mo that is bonded to eight Mo and two O at an interface, from that of the Mo electrode there, by the stack", "what_changes": "the stack, and the atom's own place and strain", "about": "These values are gathered from the members' own records, and the series may have further members that aren't given here. A pair of members is compared in the methods that have both. The methods disagree on it if two put it in opposite orders, each by more than any stated margin, and it's otherwise too close to tell if one is within that margin. Signs are counted likewise. A percentage is null where the mean size is within the margin. Agreement between methods doesn't show that they're right.", "quantities": [{"quantity": "its shift, in eV", "methods_and_checks": ["XPS binding energies by ΔSCF in VASP 6.6.1, with plane waves to 420 eV and PAW potentials, in the meta-GGA r²SCAN, the meta-GGA LAK and the GGA PBEsol, each self-consistent. A binding energy is the total energy with one core electron taken from one atom, less the ground state's, with the atoms held. The valence electrons relax about the hole. The hole is spherical and has no spin, and the other core electrons are frozen, so there are no multiplets, spin–orbit splittings, satellites or widths. The structures were relaxed beforehand in our DFT code's r²SCAN. The runs have the one k-point (¼, ¼, 0), 0.2 eV of Gaussian smearing and no spin. The electron goes to the Fermi level, so the cell stays neutral. The hole's periodic images are removed by this study's own model of a Gaussian charge between grounded plates, with the oxide's calculated optical permittivity. The metal's electrons screen the hole, partly on its own atom, whose gain is counted in the bands within about 1 eV of the Fermi level. Holes are made only in the metal and within about 5.5 Å of it, since in so small a cell a further one and its images can pull the oxide's conduction band down to the Fermi level. Each binding energy is calculated as a difference from the same line in a gas, and put on an absolute scale by the measured Mo 3d₅/₂ at 233.9 eV in Mo(C₅H₅)₂H₂ (as given in Wiebelhaus, Inorg. Chem.). A shift uses no measured value. Against measurements, this study's HSE06 values (r²SCAN's at metals) were off on average by 0.32 eV (28.4%) in 55 shifts of atoms at interfaces or defects (with the right sign in 50 of the 51 of 0.3 eV or more), 0.33 eV (12.1%) in 16 shifts between layers (with the right sign in 16 of the 16 of 0.3 eV or more) and 0.42 eV (42% of a typical shift of 1 eV) in 38 lines counted from another element's or from a metal's Fermi level. Our marks are 25% with nine right signs in ten for each of the first two groups, and 0.5 eV for the third. By those, the first misses. Without GeO₂'s values, whose miss led us to change Ge's PAW file, the first group was 0.29 eV (26.6%) off, and the first misses. 49 more measured values have no calculated one. A measured peak's assignment to a bonding is itself often inferred, and some were measured on another shell, as Ga's and Ge's 3d. As a test of the frozen core, HSE06's shifts between gas molecules were set against all-electron ΔSCF in PySCF: Mo 3d was, in one shift, 0.33 eV (7%) too large. Each value is one atom's, in one small model, and atoms of one bonding differ by a few tenths of an eV in a glass. The core is frozen but for the hole."], "members": [{"member": "Mo1 in a stack of monoclinic HfO₂(010) between Mo(110) electrodes, in the electrode's outer plane at interface 2", "r²SCAN": 0.13, "LAK": 0.11, "PBEsol": 0.14}, {"member": "Mo69 in a stack of monoclinic HfO₂(010) between Mo(110) electrodes with 5.6 more O per nm², in the electrode's outer plane at interface 1", "r²SCAN": 0.18, "LAK": 0.15, "PBEsol": 0.18}, {"member": "Mo77 in a stack of amorphous Al₂O₃ between Mo(110) electrodes with 6.2 more O per nm², in the electrode's outer plane at interface 1", "r²SCAN": 0.26, "LAK": 0.25, "PBEsol": 0.23}], "agreement": {"margin": 0.1, "all methods": {"on_each_member's_sign": {"agree": 3, "disagree": 0}, "on_each_pair's_order": {"agree": 0, "disagree": 0, "too_close_to_tell": 3}}, "LAK against r²SCAN": {"on_each_member's_sign": {"agree": 3, "disagree": 0}, "on_each_pair's_order": {"agree": 1, "disagree": 0, "too_close_to_tell": 2}, "mean_difference": -0.02, "mean_absolute_difference_as_percent_of_the_mean_size": 10.5, "mean_absolute_difference_in_changes_between_members_as_percent_of_their_mean_size": null}, "PBEsol against r²SCAN": {"on_each_member's_sign": {"agree": 3, "disagree": 0}, "on_each_pair's_order": {"agree": 0, "disagree": 0, "too_close_to_tell": 3}, "mean_difference": -0.00667, "mean_absolute_difference_as_percent_of_the_mean_size": 7.0, "mean_absolute_difference_in_changes_between_members_as_percent_of_their_mean_size": null}}}]}